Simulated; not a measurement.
{"formula": "Ru2SbAs3", "space_group": "Pm", "property": "Seebeck coefficient against doping and temperature", "of": {"carriers": "holes"}, "method": {"name": "Boltzmann equation at a constant relaxation time, on r²SCAN's bands with spin–orbit coupling", "program": "The DFT code and BoltzTraP2 26.3.1", "known_error": "In our tests on 18 doped crystals with gaps under 1 eV in r²SCAN, it missed 76 measured coefficients by 24 μV/K in the median, and nine in ten by under 100."}, "notes": ["BoltzTraP2 interpolated the bands from 632 k-points that symmetry leaves distinct, and misses further points near the edges by about 1 meV.", "Each mass is that of one parabolic band with as many holes and the same conductivity or Seebeck coefficient. Those are of the holes alone, and count the undoped crystal's own among them.", "The values without an axis are for grains of all orientations side by side. In so low a symmetry the axes are the conductivity's principal ones, which are found anew at each doping and temperature.", "While one sign of carrier conducts, the coefficient depends on how the relaxation time changes with energy, and not on its length. The second set of values has scattering in proportion to the density of states, which in doped crystals missed measurements by more, nearly always falling short, and sometimes had the wrong sign.", "Doping only moves the Fermi level in the static crystal's bands, which is crude at 10²¹ per cm³. Phonon drag and polarons are left out, and whether the crystal can be so doped or so heated isn't calculated."], "caution": "Some of these results are doubtful; see the notes after them.", "structure": {"cell": {"a": 5.574, "b": 3.062, "c": 6.343, "beta": 91.31}, "sites": [["Ru", "1a", 0, 0, 0], ["Ru", "1b", 0.4808, 0.5, 0.5174], ["Sb", "1a", 0.8241, 0, 0.3741], ["As", "1a", 0.1773, 0, 0.6515], ["As", "1b", 0.3205, 0.5, 0.1421], ["As", "1b", 0.6666, 0.5, 0.8766]], "relaxed_in": "r²SCAN", "starting_structure": "a calculated one from the Open Quantum Materials Database"}, "values": {"net_doping_per_cm3": [1e+18, 1e+19, 1e+20, 1e+21], "seebeck_coefficient_microvolt_per_K": {"300 K": [527, 343, 178, 63], "600 K": [108, 301, 273, 120], "900 K": [35, 74, 255, 162]}, "seebeck_coefficient_with_scattering_by_density_of_states_microvolt_per_K": {"300 K": [358, 178, 77, 16], "600 K": [72, 203, 160, 44], "900 K": [-12, 14, 148, 75]}, "seebeck_coefficient_by_axis_microvolt_per_K": {"best conducting": {"300 K": [531, 344, 179, 62], "600 K": [153, 368, 273, 118], "900 K": [62, 147, 298, 161]}, "second": {"300 K": [516, 334, 173, 64], "600 K": [-8, 255, 276, 117], "900 K": [-70, -30, 218, 156]}, "third": {"300 K": [533, 350, 183, 61], "600 K": [168, 232, 270, 126], "900 K": [116, 90, 217, 172]}}, "conductivity_over_relaxation_time_1e18_per_ohm_m_s": {"300 K": [0.06, 0.58, 5.2, 40], "600 K": [0.49, 0.68, 4.4, 36], "900 K": [2.6, 2.6, 4.5, 31]}, "conductivity_over_relaxation_time_by_axis_1e18_per_ohm_m_s": {"best conducting": {"300 K": [0.09, 0.87, 7.9, 61], "600 K": [0.61, 0.94, 6.7, 54], "900 K": [2.9, 3.0, 6.2, 46]}, "second": {"300 K": [0.047, 0.45, 3.9, 31], "600 K": [0.45, 0.56, 3.4, 28], "900 K": [2.5, 2.5, 3.6, 24]}, "third": {"300 K": [0.043, 0.41, 3.8, 29], "600 K": [0.41, 0.55, 3.3, 26], "900 K": [2.3, 2.4, 3.5, 23]}}, "undoped_seebeck_coefficient_microvolt_per_K": {"300 K": 174, "600 K": 75, "900 K": 31}, "undoped_seebeck_coefficient_with_scattering_by_density_of_states_microvolt_per_K": {"300 K": 302, "600 K": 48, "900 K": -15}, "undoped_seebeck_coefficient_by_axis_microvolt_per_K": {"best conducting": {"300 K": 190, "600 K": 98, "900 K": 53}, "second": {"300 K": 41, "600 K": -43, "900 K": -74}, "third": {"300 K": 306, "600 K": 172, "900 K": 119}}, "undoped_conductivity_over_relaxation_time_1e18_per_ohm_m_s": {"300 K": 0.0071, "600 K": 0.48, "900 K": 2.6}, "undoped_conductivity_over_relaxation_time_by_axis_1e18_per_ohm_m_s": {"best conducting": {"300 K": 0.0094, "600 K": 0.6, "900 K": 2.9}, "second": {"300 K": 0.0065, "600 K": 0.45, "900 K": 2.5}, "third": {"300 K": 0.0054, "600 K": 0.4, "900 K": 2.3}}, "undoped_carriers_of_each_sign_per_cm3": {"300 K": 7.3e+16, "600 K": 5.9e+18, "900 K": 3.7e+19}, "fermi_level_below_the_valence_band_top_eV": {"300 K": [-0.07, -0.01, 0.06, 0.2], "600 K": [-0.14, -0.11, 0.01, 0.18], "900 K": [-0.15, -0.14, -0.07, 0.14]}, "conductivity_mass_in_electron_masses": {"300 K": [0.48, 0.49, 0.54, 0.7], "600 K": [0.61, 0.62, 0.64, 0.78], "900 K": [0.76, 0.77, 0.78, 0.91]}, "seebeck_mass_in_electron_masses": {"300 K": [1.4, 1.4, 1.7, 2.1], "600 K": [1.9, 1.9, 1.9, 2.2], "900 K": [2.1, 2.1, 2.2, 2.3]}, "highest_power_factor_over_relaxation_time_1e10_W_per_m_K2_s": {"300 K": 19, "600 K": 52, "900 K": 82}, "doping_at_that_power_factor_per_cm3": {"300 K": 3e+20, "600 K": 8e+20, "900 K": 1e+21}, "seebeck_coefficient_at_that_power_factor_microvolt_per_K": {"300 K": 120, "600 K": 135, "900 K": 162}, "gap_of_these_bands_eV": 0.3}, "ground_state": {"method": "r²SCAN", "program": "dft", "energy_above_hull_meV_per_atom": 41, "magnetic_order": "none"}, "notes_on_the_results": {"notes": ["The undoped crystal's own electrons and holes change the coefficient by 10 μV/K or more up to 10¹⁹ per cm³ at 600 K and up to 10²⁰ at 900 K, and the second set's often at heavier doping and lower temperature too. Those values hang on the gap, and on giving electrons and holes the same relaxation time. r²SCAN usually makes a gap too narrow. HSE06 gives these bands a gap of 0.64 eV.", "The bands have a gap of 0.30 eV, against a gap of 0.32 eV without spin–orbit coupling.", "Within 0.3 eV of their top, the valence bands have maxima at a point near k = (0.5, 0.16, −0.5) (2 valleys, in one spin–orbit branch), at the zone-boundary point k = (0.5, 0.5, −0.5) (one valley, 0.03 eV lower), at a point near k = (0.5, 0.15, −0.5) (2 valleys, in one spin–orbit branch, 0.03 eV lower), at the zone-boundary point k = (0, 0.5, 0.5) (one valley, 0.05 eV lower) and further off at other points. Here k is in the reciprocal axes of the conventional cell. Valleys with a barrier of under 15 meV between them count as one. Where the coupling parts the spins, a valley that is named for a point may lie beside it.", "The undoped values hang on the gap, and the coefficient above all on the assumption that electrons and holes have the same relaxation time. At 900 K the two sets disagree even in its sign, so the bands alone don't settle it. At 300 K they hold only for a perfect crystal, since a real one's defects can outnumber so few carriers.", "The highest power factor is sought among the dopings of 10¹⁷ to 10²¹ per cm³ that give the coefficient the carriers' own sign, and leave the Fermi level within 0.5 eV of the gap. At 900 K it is still rising at one of those limits.", "The remaining notes are on the crystal's structure and ground state.", "In r²SCAN, a gap as narrow as this crystal's is often half the real one, or less."]}, "run_times": {"this_property": ["r²SCAN+SOC single point with band energies, 3 runs (6 atoms, 168 k-points): from 23 s (bands at 104 k-points) to 36 s (bands at 300 k-points) on 16 vCPUs (Intel Xeon), summing to 91 s.", "BoltzTraP2, band interpolation and Boltzmann transport (6 atoms, 14 bands, 632 irreducible k-points): 13 s on 4 vCPUs (AMD EPYC).", "BoltzTraP2, band interpolation and search for valleys (6 atoms, 14 bands, 632 irreducible k-points): 8 s on 4 vCPUs (AMD EPYC).", "Together these used 26 vCPU-minutes."]}}